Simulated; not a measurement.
{"property": "hyperfine couplings of a paramagnetic defect, as ESR and ENDOR would see them", "host": "θ-Al₂O₃", "formula": "Al2O3", "defect": "Mg on a site of Al", "symbol": "Mg_Al", "charge": 0, "spin_S": "1/2", "lies_on": "site 2 of Al's 2 kinds (6 O at a mean 1.93 Å in the crystal)", "method": "Every coupling is calculated by DFT, and not measured, in the plane-wave PAW program VASP 6.6.1 (a patched build), with the tensors as in Szász, Hornos, Marsman and Gali (Phys. Rev. B 88, 075202). Each is under its method's name: the screened hybrid HSE06; DD-PBE0, an unscreened hybrid with a share of 1/ε∞ = 0.332 of exact exchange (with ε∞ from r²SCAN in our DFT code); the meta-GGA r²SCAN; or the GGA PBEsol. With less exact exchange a trapped carrier tends to spread further. The cell has 190 sites, on r²SCAN's lattice from our DFT code, with the Γ point alone, a cutoff of 405 eV and the PAW files Al_GW, Mg_pv and O. The starting structure and the spin came from an earlier search over sites, shapes and spins, in r²SCAN and HSE06 in our DFT code. HSE06 relaxed it at that spin, aiming at forces under 0.05 eV/Å. Each method was then made self-consistent at that one structure and spin, from HSE06's orbitals. The contact term includes VASP's perturbative term for the core's polarisation at O, which VASP finds with a GGA's potential in every method. It leaves out the frozen core's polarisation at Al and Mg. The calculation is scalar-relativistic, with no spin–orbit coupling, and so has no g shift and no orbital term. It has no vibrations either. Nuclear spins, moments and abundances are from EasySpin's table, after Stone (IAEA INDC(NDS)-0658 and 0650).", "lab_check": "For nuclei other than transition-metal guests' own, the method passed its check against 73 measured couplings of 45 centres: HSE06's median error in a coupling's size was 7%, with 65 within 30%. DD-PBE0's was 7%, r²SCAN's 10% and PBEsol's 19%. HSE06's median error in 16 measured quadrupole couplings' sizes was 8%, and 58 of 71 centres had the point group of their source's model. Signs weren't checked, and many of the measured values were read from abstracts or from others' tables. Another 8 measured centres have no finished calculation.", "known_error": "In tests in HSE06 on a few centres, the largest coupling of the atom with the most spin changed by up to 7% in a cell twice as large (5 centres, in SiC, AlN, Si₃N₄ and HfO₂), by up to 3% with a higher cutoff and finer grids (9 centres), and by under 1% when relaxed further (10). In the first two of those tests, weaker couplings changed by up to 11% and 6%. All of those were at the Γ point. For five more centres in smaller cells of InGaZnO₄, In₂O₃ and ZnO, three of them at a mean-value point, the higher cutoff and finer grids changed none by over 4%. In narrower gaps the spin reaches further, and the errors are larger: for Se⁺ in Si, in PBEsol, 512 sites on a mesh changed the nearest Si's coupling by about 20%, and a weaker one by over a factor of two. Each PAW file was tested on a few small radicals or free ions, against all-electron X2C in PySCF in the same functional, with the coupling's operator by our own code. Each isotope below has VASP's error in a for the worst test with s-like spin, and for the worst with pure p or d spin, whose a comes from polarisation alone, where there was such a test. Those errors are percentages of the all-electron HSE06 value, and a positive one lies on the side away from zero. With p or d spin, much of r²SCAN's and PBEsol's difference from HSE06 in a is this error in the core's treatment, so b and the atoms' spins compare the functionals more fairly. The field gradients weren't tested in that way. Quadrupole couplings of B, Zn, Ga, Ge and In may be somewhat off. Searching 61 defects again, with three times the random moves, found a lower state at 7 of their 183 stable charges (4%).", "definitions": "Couplings are for H = S·A·I, with the state's whole spin S, and include the sign of the isotope's magnetic moment. The isotropic part a is the contact term. The axial part b is half of the dipolar principal value of largest size, so an axial tensor has a + 2b along its axis and a − b across it. At g = 2, 28.0 MHz splits a line by 1 mT. Vzz is the electric field gradient's principal value of largest size, and η is |Vxx − Vyy|/|Vzz|. In the methods other than HSE06, b and Vzz are from the principal values whose axes lie nearest to HSE06's. An atom's spin is the net spin, in electrons, of all the space that is nearer to it than to any other atom, so a vacancy's is shared among its neighbours. The parts by angular momentum are those within its PAW sphere, which misses much of a diffuse orbital and can take in some of a neighbour's. Places are in Å from the defect's middle. They and the axes are in the Cartesian frame of the primitive cell below. A small v is a vacancy.", "notes": ["DD-PBE0 gathers the spin more tightly, and has a force of 0.3 eV/Å at this structure. In a host that screens so weakly HSE06 can still spread a hole too far.", "The quadrupole coupling of Al may be somewhat too small, through its PAW file."], "structure_in_HSE06": {"in_words": "One Mg lies on a 6-fold site of Al, with 6 O at 1.96 to 2.12 Å.", "atoms_as_element_x_y_z_spin": ["Mg 0.00 0.00 0.00 0.00", "O 1.91 0.08 0.44 0.03", "O -0.39 -1.51 1.24 0.00", "O -1.93 0.09 -0.62 0.01", "O 0.11 -1.51 -1.37 0.00", "O 0.12 1.64 -1.34 0.00", "O -0.31 1.66 1.29 0.80"]}, "spin_on_all_atoms_by_element": {"HSE06": {"Al": -0.01, "Mg": 0.0, "O": 1.02}, "DD-PBE0": {"Al": -0.01, "Mg": 0.0, "O": 1.02}, "r²SCAN": {"Al": -0.02, "Mg": 0.0, "O": 1.02}, "PBEsol": {"Al": -0.01, "Mg": 0.0, "O": 1.01}}, "isotopes": {"²⁵Mg": {"I": "5/2", "γ/2π_MHz/T": -2.608, "Q_barn": 0.199, "natural_abundance_percent": 10.0, "tests_on_radicals": {"with s-like spin": {"all_electron_a_in_HSE06_MHz": -177, "VASP's_error_percent": {"HSE06": 0, "r²SCAN": -6, "PBEsol": 0}}, "VASP's_error_in_b_in_HSE06_percent": 1}}, "¹⁷O": {"I": "5/2", "γ/2π_MHz/T": -5.774, "Q_barn": -0.0256, "natural_abundance_percent": 0.038, "tests_on_radicals": {"with s-like spin": {"all_electron_a_in_HSE06_MHz": -275, "VASP's_error_percent": {"HSE06": 3, "r²SCAN": 15, "PBEsol": 6}}, "with pure p spin": {"all_electron_a_in_HSE06_MHz": -58.8, "VASP's_error_percent": {"HSE06": 5, "r²SCAN": 69, "PBEsol": 19}}, "VASP's_error_in_b_in_HSE06_percent": 2}}, "²⁷Al": {"I": "5/2", "γ/2π_MHz/T": 11.103, "Q_barn": 0.1466, "natural_abundance_percent": 100.0, "tests_on_radicals": {"with s-like spin": {"all_electron_a_in_HSE06_MHz": 640, "VASP's_error_percent": {"HSE06": -1, "r²SCAN": -5, "PBEsol": 0}}, "with pure p spin": {"all_electron_a_in_HSE06_MHz": -118, "VASP's_error_percent": {"HSE06": 4, "r²SCAN": 11, "PBEsol": -4}}, "VASP's_error_in_b_in_HSE06_percent": 0}}}, "about_the_shells": "No symmetry was imposed on the runs. The approximate point group has those of the crystal's operations that keep the nearby atoms within 0.07 Å (0.2 Å in a flexible network, if its bonds match), and the main spins and their couplings within 15%, in HSE06 or on a mesh if one was run. Spins and tensors are averaged over it, since the supercell and its k-point often have less symmetry than the defect. Where they split like nuclei by more than that, the group found is too low. A shell is the nuclei of one element that lie about as far from the defect's middle and whose principal values match within about 5% of the largest, by symmetry or by chance. Its values are their mean, and its place, neighbours and axis are those of one of them. Only the defect's own atoms, those with the most spin and the most strongly coupled are given, and none that lies nearly as close to the defect's image in the next cell. The values are for one frozen structure, whose spin can be gathered on fewer atoms than ESR finds. A real centre that hops or tunnels between like distortions shows their average, and one on another of the host's sites may differ.", "approximate_point_group": "C1", "shells": [{"nucleus": "²⁵Mg", "count": 1, "role": "the defect's own", "place_Å": "0.00 0.00 0.00", "from_the_nearest_atom_with_the_most_spin_Å": 2.12, "neighbours": "6 O at 1.96 to 2.12 Å", "spin_on_each_atom": {"HSE06": -0.004, "DD-PBE0": -0.004, "r²SCAN": -0.004, "PBEsol": -0.003}, "spin_in_its_sphere_in_HSE06": {"s": -0.001, "p": -0.001, "d": -0.001}, "isotropic_a_MHz": {"HSE06": 1.83, "DD-PBE0": 1.78, "r²SCAN": 1.69, "PBEsol": 1.46}, "axial_b_MHz": {"HSE06": -0.26, "DD-PBE0": -0.28, "r²SCAN": -0.14, "PBEsol": -0.11}, "principal_values_in_HSE06_MHz": [2.09, 2.08, 1.32], "axis_of_b_in_HSE06": "-0.16 0.79 0.59", "quadrupole_coupling_eQVzz/h_MHz": {"HSE06": 7.79, "DD-PBE0": 8.15, "r²SCAN": 6.52, "PBEsol": 5.46}, "η_in_HSE06": 0.67}, {"nucleus": "¹⁷O", "count": 1, "role": "the one with the most spin in HSE06", "place_Å": "-0.31 1.66 1.29", "neighbours": "2 Al at 1.83 to 1.96 Å and 1 Mg at 2.12 Å", "spin_on_each_atom": {"HSE06": 0.799, "DD-PBE0": 0.863, "r²SCAN": 0.581, "PBEsol": 0.437}, "spin_in_its_sphere_in_HSE06": {"s": 0.012, "p": 0.641}, "isotropic_a_MHz": {"HSE06": -50.2, "DD-PBE0": -58.2, "r²SCAN": -70.9, "PBEsol": -17.6}, "core's_part_of_a_in_HSE06_MHz": 101, "axial_b_MHz": {"HSE06": -121, "DD-PBE0": -129, "r²SCAN": -88.8, "PBEsol": -64.7}, "principal_values_in_HSE06_MHz": [-292, 70.9, 70.3], "axis_of_b_in_HSE06": "1.00 -0.03 -0.06", "quadrupole_coupling_eQVzz/h_MHz": {"HSE06": -13.7, "DD-PBE0": -15.0, "r²SCAN": -9.23, "PBEsol": -6.03}, "η_in_HSE06": 0.32}, {"nucleus": "¹⁷O", "count": 1, "place_Å": "1.81 2.96 0.40", "from_the_nearest_atom_with_the_most_spin_Å": 2.64, "neighbours": "3 Al at 1.77 to 1.87 Å", "spin_on_each_atom": {"HSE06": 0.051, "DD-PBE0": 0.04, "r²SCAN": 0.062, "PBEsol": 0.063}, "spin_in_its_sphere_in_HSE06": {"s": 0.002, "p": 0.046}, "isotropic_a_MHz": {"HSE06": -9.44, "DD-PBE0": -10.0, "r²SCAN": -11.1, "PBEsol": -6.07}, "core's_part_of_a_in_HSE06_MHz": 7.44, "axial_b_MHz": {"HSE06": -9.3, "DD-PBE0": -7.61, "r²SCAN": -10.7, "PBEsol": -10.2}, "principal_values_in_HSE06_MHz": [-28.0, -0.22, -0.07], "axis_of_b_in_HSE06": "0.66 0.38 -0.65", "quadrupole_coupling_eQVzz/h_MHz": {"HSE06": 3.82, "DD-PBE0": 4.01, "r²SCAN": 3.3, "PBEsol": 3.07}, "η_in_HSE06": 0.39}, {"nucleus": "²⁷Al", "count": 1, "place_Å": "0.11 1.54 3.06", "from_the_nearest_atom_with_the_most_spin_Å": 1.83, "neighbours": "4 O at 1.73 to 1.83 Å", "spin_on_each_atom": {"HSE06": -0.004, "DD-PBE0": -0.003, "r²SCAN": -0.005, "PBEsol": -0.002}, "spin_in_its_sphere_in_HSE06": {"s": -0.003, "p": -0.005, "d": 0.001}, "isotropic_a_MHz": {"HSE06": -22.3, "DD-PBE0": -23.2, "r²SCAN": -18.8, "PBEsol": -13.9}, "axial_b_MHz": {"HSE06": 1.27, "DD-PBE0": 1.4, "r²SCAN": 0.73, "PBEsol": 0.6}, "principal_values_in_HSE06_MHz": [-23.6, -23.4, -19.7], "axis_of_b_in_HSE06": "0.03 -0.06 1.00", "quadrupole_coupling_eQVzz/h_MHz": {"HSE06": 10.3, "DD-PBE0": 10.7, "r²SCAN": 8.63, "PBEsol": 8.05}, "η_in_HSE06": 0.38}, {"nucleus": "¹⁷O", "count": 1, "place_Å": "-2.72 2.96 2.38", "from_the_nearest_atom_with_the_most_spin_Å": 2.94, "neighbours": "3 Al at 1.76 to 1.90 Å", "spin_on_each_atom": {"HSE06": 0.036, "DD-PBE0": 0.025, "r²SCAN": 0.051, "PBEsol": 0.053}, "spin_in_its_sphere_in_HSE06": {"s": 0.001, "p": 0.033}, "isotropic_a_MHz": {"HSE06": -6.17, "DD-PBE0": -5.8, "r²SCAN": -8.7, "PBEsol": -4.63}, "core's_part_of_a_in_HSE06_MHz": 5.29, "axial_b_MHz": {"HSE06": -6.61, "DD-PBE0": -4.97, "r²SCAN": -8.74, "PBEsol": -8.45}, "principal_values_in_HSE06_MHz": [-19.4, 0.48, 0.4], "axis_of_b_in_HSE06": "0.92 -0.28 -0.26", "quadrupole_coupling_eQVzz/h_MHz": {"HSE06": 2.45, "DD-PBE0": 2.62, "r²SCAN": 2.03, "PBEsol": 1.95}, "η_in_HSE06": 0.26}, {"nucleus": "¹⁷O", "count": 1, "place_Å": "1.91 0.08 0.44", "from_the_nearest_atom_with_the_most_spin_Å": 2.85, "neighbours": "2 Al at 1.72 to 1.73 Å and 1 Mg at 1.96 Å", "spin_on_each_atom": {"HSE06": 0.033, "DD-PBE0": 0.023, "r²SCAN": 0.06, "PBEsol": 0.065}, "spin_in_its_sphere_in_HSE06": {"s": 0.001, "p": 0.03}, "isotropic_a_MHz": {"HSE06": -5.39, "DD-PBE0": -5.26, "r²SCAN": -8.86, "PBEsol": -4.42}, "core's_part_of_a_in_HSE06_MHz": 4.8, "axial_b_MHz": {"HSE06": -6.06, "DD-PBE0": -4.48, "r²SCAN": -9.92, "PBEsol": -10.2}, "principal_values_in_HSE06_MHz": [-17.5, 0.73, 0.62], "axis_of_b_in_HSE06": "0.69 -0.36 -0.63", "quadrupole_coupling_eQVzz/h_MHz": {"HSE06": 3.0, "DD-PBE0": 3.14, "r²SCAN": 2.34, "PBEsol": 2.09}, "η_in_HSE06": 0.31}, {"nucleus": "²⁷Al", "count": 1, "place_Å": "-0.01 3.06 -0.05", "from_the_nearest_atom_with_the_most_spin_Å": 1.96, "neighbours": "6 O at 1.87 to 1.96 Å", "spin_on_each_atom": {"HSE06": -0.006, "DD-PBE0": -0.006, "r²SCAN": -0.006, "PBEsol": -0.004}, "spin_in_its_sphere_in_HSE06": {"s": -0.002, "p": -0.004, "d": -0.002}, "isotropic_a_MHz": {"HSE06": -15.3, "DD-PBE0": -15.5, "r²SCAN": -13.1, "PBEsol": -10.2}, "axial_b_MHz": {"HSE06": 1.03, "DD-PBE0": 1.15, "r²SCAN": 0.62, "PBEsol": 0.48}, "principal_values_in_HSE06_MHz": [-16.4, -16.3, -13.2], "axis_of_b_in_HSE06": "0.22 0.72 -0.66", "quadrupole_coupling_eQVzz/h_MHz": {"HSE06": 4.62, "DD-PBE0": 4.97, "r²SCAN": 3.43, "PBEsol": 2.89}, "η_in_HSE06": 0.31}, {"nucleus": "¹⁷O", "count": 1, "place_Å": "-2.72 0.09 2.37", "from_the_nearest_atom_with_the_most_spin_Å": 3.08, "neighbours": "3 Al at 1.77 to 1.89 Å", "spin_on_each_atom": {"HSE06": 0.019, "DD-PBE0": 0.013, "r²SCAN": 0.036, "PBEsol": 0.043}, "spin_in_its_sphere_in_HSE06": {"s": 0.001, "p": 0.018}, "isotropic_a_MHz": {"HSE06": -2.8, "DD-PBE0": -2.58, "r²SCAN": -5.55, "PBEsol": -3.06}, "core's_part_of_a_in_HSE06_MHz": 2.86, "axial_b_MHz": {"HSE06": -3.69, "DD-PBE0": -2.75, "r²SCAN": -6.32, "PBEsol": -6.89}, "principal_values_in_HSE06_MHz": [-10.2, 0.92, 0.85], "axis_of_b_in_HSE06": "0.92 0.29 -0.26", "quadrupole_coupling_eQVzz/h_MHz": {"HSE06": 2.72, "DD-PBE0": 2.83, "r²SCAN": 2.24, "PBEsol": 2.08}, "η_in_HSE06": 0.28}], "agreement_between_methods": {"about": "Each is against HSE06. The overlap is 1 − Σ|s − s′|/Σ(|s| + |s′|) over all atoms, and is 1 where their spins are the same. The counts and the mean are over the shells above that have a principal value of 5 MHz or more in HSE06, and the mean is of the changes' sizes, in the principal value whose axis lies nearest to that of HSE06's largest.", "DD-PBE0": {"overlap_of_the_atoms'_spins": 0.94, "shells_with_the_same_sign_of_a": "7 of 7", "same_strongest_shell": true, "mean_change_in_the_largest_principal_value_percent": 12}, "r²SCAN": {"overlap_of_the_atoms'_spins": 0.79, "shells_with_the_same_sign_of_a": "7 of 7", "same_strongest_shell": true, "mean_change_in_the_largest_principal_value_percent": 35}, "PBEsol": {"overlap_of_the_atoms'_spins": 0.65, "shells_with_the_same_sign_of_a": "7 of 7", "same_strongest_shell": true, "mean_change_in_the_largest_principal_value_percent": 35}}, "host_crystal": {"space_group": "C2/m", "primitive_cell_Å": ["0.0000 2.9100 0.0000", "-1.3533 0.0000 5.4554", "5.9045 -1.4550 -0.0128"], "supercell_matrix": [[4, -1, 0], [1, -1, -2], [3, 2, 1]], "nearest_image_Å": 12.9}, "run_times": ["a rough start in PBEsol or PBEsol+U, an HSE06 relaxation, and the couplings in HSE06 and then in the three other methods, in VASP (190 atoms): 5,285 s on 16 vCPUs (AMD EPYC)."]}